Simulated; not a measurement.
{"formula": "Nd2MgSnO6", "space_group": "P2_1/c", "property": "band gap", "method": {"name": "HSE06, without phonons or spin–orbit coupling, but for the values that name the coupling", "program": "our DFT code"}, "notes": ["Real 4f levels can lie within the gap, and absorb light below it.", "Coordinates of k are in the reciprocal axes of the conventional cell.", "The remaining notes are on the crystal's structure and ground state.", "Nd is calculated as trivalent, with its 4f electrons held in the core, so their moment and levels are left out. Its PAW file is pslibrary's, regenerated with an added f projector that was set by agreement with VASP.", "The ground state's values with spin–orbit coupling are our DFT code's without it, plus the changes that VASP finds in r²SCAN, since our DFT code can't add it with our PAW files that hold 4f electrons in the core."], "structure": {"cell": {"a": 5.538, "b": 5.748, "c": 9.663, "beta": 124.67}, "sites": [["Nd", "4e", 0.2337, 0.056, 0.7494], ["Mg", "2a", 0, 0, 0], ["Sn", "2d", 0.5, 0, 0.5], ["O", "4e", 0.1494, 0.2003, 0.4471], ["O", "4e", 0.2464, 0.7045, 0.4453], ["O", "4e", 0.3533, 0.0347, 0.2514]], "relaxed_in": "r²SCAN", "starting_structure": "a calculated one from the Open Quantum Materials Database"}, "values": {"band_gap_eV": 5.86, "gap_type": "indirect", "valence_top_at": "zone-boundary point k = (0.5, 0, 0)", "conduction_bottom_at": "Γ", "least_direct_gap_eV": 5.95, "least_direct_gap_at": "Γ", "band_gap_with_spin_orbit_eV": 5.85, "least_direct_gap_with_spin_orbit_eV": 5.93}, "ground_state": {"method": "r²SCAN", "program": "our DFT code", "energy_above_hull_meV_per_atom": 0, "band_gap_eV": 4.93, "band_gap_with_spin_orbit_eV": 4.92, "magnetic_order_without_4f_moments": "none"}, "notes_on_the_results": {"notes": ["The gap with spin–orbit coupling is HSE06's, less the 0.01 eV that the coupling takes from the gap in VASP's r²SCAN on this structure. That is only an estimate. The least direct gap with it is estimated in the same way. The coupling can't be added in our DFT code, since our PAW files with 4f electrons in the core are only scalar-relativistic."], "on_the_method": {"known_error": "In our tests on crystals other than halides to which it gave 4 to 6 eV, HSE06 missed 14 measured band gaps by 0.4 eV on average, nearly always too narrow, and 28 edges of absorption by as much, either way."}}, "run_times": {"this_property": ["Our DFT code, HSE06 single point with band energies (20 atoms, 24 k-points, bands at 4 k-points): 2.0 min on 16 vCPUs (AMD EPYC)."]}}